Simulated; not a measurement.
{"formula": "Pd4Au2Sn", "space_group": "P1", "property": "Bader charges", "method": {"name": "r²SCAN, with Bader's analysis of the density", "program": "our DFT code", "known_error": "In our tests on over 100 crystals, our DFT code's and VASP's mean charges of an element differed by 0.01 e in the median, and by about 0.3 e at most, in perchlorates, where our DFT code's match a calculation with all the electrons."}, "notes": ["Sites are numbered by element in the order of the structure's list, and are given only where an element's atoms differ by 0.05 e or more.", "A Bader charge is not an oxidation state: in a salt it's usually smaller, and in an alloy it also counts how the atoms share the space.", "Our own script averages the atoms' charges, and gives any maximum of the density on a bond between two like atoms of a non-metal or metalloid to those atoms.", "Electrons between the atoms, as in an electride, count as an atom's unless the density has a maximum there.", "The values leave out spin–orbit coupling."], "structure": {"cell": {"a": 5.65, "b": 6.503, "c": 7.018, "alpha": 111.77, "beta": 92.68, "gamma": 104.11}, "sites": [["Pd", "1a", 0, 0, 0], ["Pd", "1a", 0.0279, 0.2784, 0.427], ["Pd", "1a", 0.1177, 0.5613, 0.8689], ["Pd", "1a", 0.3891, 0.7082, 0.5833], ["Pd", "1a", 0.5227, 0.2703, 0.4153], ["Pd", "1a", 0.62, 0.5612, 0.861], ["Pd", "1a", 0.6689, 0.8414, 0.2896], ["Pd", "1a", 0.8014, 0.4041, 0.1386], ["Au", "1a", 0.158, 0.8483, 0.2917], ["Au", "1a", 0.2561, 0.1409, 0.7121], ["Au", "1a", 0.7538, 0.1369, 0.7077], ["Au", "1a", 0.8863, 0.6933, 0.5765], ["Sn", "1a", 0.3108, 0.4367, 0.1623], ["Sn", "1a", 0.4972, 0.9635, 0.0017]], "relaxed_in": "r²SCAN", "starting_structure": "a calculated one from the Alexandria database"}, "values": {"mean_charges_e": {"Pd": -0.13, "Au": -0.19, "Sn": 0.88}, "charges_of_unlike_sites_e": {"Pd1": -0.17, "Pd2": -0.07, "Pd3": -0.12, "Pd4": -0.1, "Pd5": -0.11, "Pd6": -0.13, "Pd7": -0.14, "Pd8": -0.19, "Au1": -0.24, "Au2": -0.18, "Au3": -0.19, "Au4": -0.14}, "mean_basin_volumes_Å3": {"Pd": 15.9, "Au": 17.8, "Sn": 15.6}}, "ground_state": {"method": "r²SCAN", "program": "our DFT code", "energy_above_hull_meV_per_atom": 47, "magnetic_order": "none"}, "run_times": {"this_property": ["Our DFT code, r²SCAN single point with Bader charges (14 atoms, 432 k-points): 2.3 min on 16 vCPUs (Intel Xeon)."]}}